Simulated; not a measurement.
{"step": "Al(acac)(CH3)2* → Al(acac)(CH3)* + CH3*", "abbreviations": {"acac": "acetylacetonate, C5H7O2"}, "face": "Rh(100)", "about": "Part of a network of reactions for the thermal atomic layer deposition of Rh on itself. The slab was cut from the crystal at rev-vdW-DF2's lattice (a = 3.811 Å), and is 7.6 Å thick, with its lowest 60% of atoms held. In rev-vdW-DF2 its surface energy is 14% above that of the lowest face that was tried, (111). In rev-vdW-DF2's tests of this slab with Cl, CO and an adatom, a finer k-mesh than the energies' moved an energy of adsorption by up to 0.01 eV (0.6%), a wider cell (where the site was the same) by 0.007 eV (0.4%), and more held layers by 0.02 eV (1.1%), where the percentages are of those energies' mean size.", "method": "Plane-wave PAW DFT in our DFT code. rev-vdW-DF2 made the structures and vibrations, from starts that learned potentials proposed, and r²SCAN+rVV10, optB88-vdW and RPBE are single points on those structures. optB88-vdW is close kin to rev-vdW-DF2, so their agreement shows little, and RPBE has no dispersion, so it binds large fragments too weakly. A star marks what is adsorbed. Each fragment is alone in its cell on a clean face, where a film that grows is crowded and rough. Energies are electronic, with no zero-point energy unless they say so. The slab is Rh125, with its lowest 75 atoms held, in a cell of 1.82 nm² by 25 Å, with a dipole correction. Its k-mesh is 2×2 shifted for structures and 3×3 shifted for energies, which are extrapolated from a Gaussian smearing of 0.2 eV. Each energy had a search for lower electronic states. rev-vdW-DF2's also tested for a magnet, and the other methods have spin only where it found one. Wavenumbers are with the slab held still, so by the reduced mass the stretch of a bond to one of its atoms is too low, by up to about half where that atom is much the lighter. Reactants and products are each at their lowest found, and apart, from runs that aren't among those timed here. Free molecules and solids were relaxed in rev-vdW-DF2 too, in cells and meshes of their own, and each method has one cutoff for them and the slab. Atoms count as bonded within 1.22 times the sum of their covalent radii plus 0.1 Å, and hollows of different stacking aren't told apart.", "search": "The learned potential PET-MAD began 18 scans and 40 guesses with the bonds half made, and refined the lowest, which it also tried at 24 other places. Another learned potential climbed from 32 copies of the lowest tops. DFT tried 2 of the lowest paths, and a lower one may exist. Moves between sites and conformers are taken to be faster than the step. One calculator jumped between all these structures, which is the likely cause of any warning on its trajectory's energy.", "known_errors": ["Against 15 barriers of small molecules on Ru, Rh, Ir and NiAl, derived from measurements (three are those of functionals that match molecular beams, one of them RPBE), the mean absolute error was 0.41 eV (46% of the mean size) in rev-vdW-DF2, 0.50 (55%) in r²SCAN+rVV10, 0.35 (39%) in optB88-vdW and 0.16 (18%) in RPBE. On average rev-vdW-DF2 put the 7 from the gas 0.56 eV (77%) too low, the 5 splittings on the surface 0.29 eV (31%) too low and the 3 recombinations 0.28 eV (22%) too high. In rev-vdW-DF2, 29 differences between them of over 0.2 eV (0.87 on average) were 58% off, and 86% had the right sign. So rev-vdW-DF2 missed our pass mark (0.2 eV and 25%, with differences under 50% off and 85% right in sign). RPBE met it. Trends between faces are barely tested. No measured case had a halogen, a precursor or a large ligand, or was on Mo or a silicide.", "In all 26 whole reactions that were checked against tabulated enthalpies (of metal halides, carbonyls and RuO₄), all four methods put the way from the gaseous precursor to the film too far uphill, by a mean 1.6 to 1.9 eV a molecule (47% to 57% of the mean size). Their spread doesn't show this error, and how it's shared among the steps is unknown.", "A random 162 steps were searched again on PET-MAD alone, about three times as hard and from another seed. In rev-vdW-DF2 its top was over 0.1 eV lower (about 14% of a typical barrier) in 24, and that much higher in 11. Only 10 of the lower ones were converged saddles that lead to the products, and those were at most 0.5 eV lower.", "As a test of the program alone, VASP made r²SCAN+rVV10 single points on the same structures for 1099 steps of smaller fragments without spin. Its barriers differed from our DFT code's by a mean 0.004 eV (0.6% of their mean size), and by at most 0.03."], "outcome": "The top is a saddle that was converged on DFT's forces, with a negative curvature along its mode. DFT relaxations from its two sides gave the structures before and after it. Those could stop at 0.05 eV/Å, so either may be a shelf and no true minimum.", "top_above_the_reactants_eV": {"rev-vdW-DF2": 0.07, "r²SCAN+rVV10": -0.02, "optB88-vdW": 0.24, "RPBE": 0.35, "range": "0.37 eV, 218% of their mean size (0.26 eV without RPBE)"}, "top_above_the_free_molecule_eV": {"rev-vdW-DF2": -2.31, "r²SCAN+rVV10": -3.0, "optB88-vdW": -2.16, "RPBE": 0.47, "range": "3.47 eV, 175% of their mean size (0.84 eV without RPBE)", "signs": "differ, but only by RPBE's"}, "reaction_energy_eV": {"rev-vdW-DF2": -0.66, "r²SCAN+rVV10": -0.71, "optB88-vdW": -0.52, "RPBE": -0.58, "range": "0.19 eV, 31% of their mean size (0.19 eV without RPBE)", "signs": "agree"}, "rates": {"about": "By transition-state theory, at kT/h over the highest in free energy of the top and the two sides, with no tunnelling, diffusion or count of equivalent paths. Where two fragments meet, a constant is per site, and is to be multiplied by both coverages. The adsorbate's atoms vibrate harmonically on a rigid slab, with imaginary modes and those under 50 cm⁻¹ raised to that, which understates the entropy of what is loosely bound.", "°C": [200, 300, 400], "forward": {"rev-vdW-DF2_zero_point_change_to_the_top_eV": -0.02, "rev-vdW-DF2_prefactor_over_the_top_at_300_°C_per_s": "1.8e+12", "log10_rate_constant_per_s": {"rev-vdW-DF2": [11.7, 11.8, 11.9], "r²SCAN+rVV10": [12.6, 12.5, 12.5], "optB88-vdW": [9.9, 10.3, 10.6], "RPBE": [8.6, 9.3, 9.8], "range": [4.0, 3.2, 2.7], "range_without_RPBE": [2.7, 2.2, 1.9]}}, "backward": {"rev-vdW-DF2_zero_point_change_to_the_top_eV": 0.0, "rev-vdW-DF2_prefactor_over_the_top_at_300_°C_per_s": "8.1e+11", "log10_rate_constant_per_s": {"rev-vdW-DF2": [4.1, 5.5, 6.4], "r²SCAN+rVV10": [4.5, 5.8, 6.7], "optB88-vdW": [3.8, 5.2, 6.2], "RPBE": [2.0, 3.7, 4.9], "range": [2.5, 2.1, 1.8], "range_without_RPBE": [0.7, 0.6, 0.5]}}, "from_the_gas": {"about": "Of an ideal gas that is trapped at every collision, and then either leaves or takes this step, on 15 sites a nm².", "collisions_per_site_and_s_at_10_Pa": [6500.0, 5900.0, 5400.0], "log10_chance_per_collision": {"rev-vdW-DF2": [0.0, 0.0, 0.0], "r²SCAN+rVV10": [0.0, 0.0, 0.0], "optB88-vdW": [0.0, 0.0, 0.0], "RPBE": [-12.9, -12.1, -11.5], "range": [12.9, 12.1, 11.5], "range_without_RPBE": [0.0, 0.0, 0.0]}}}, "in_rev-vdW-DF2": {"apart": {"Al(acac)(CH3)2*": "C to 1 Rh (×2); O to 1 Rh (×2); C to 2 Rh", "Al(acac)(CH3)*": "Al to 2 Rh; C to 1 Rh (×2); O to 1 Rh (×2); C to 2 Rh", "CH3*": "C to 2 Rh; H to 1 Rh"}, "along_the_path": {"before": {"eV_against_the_top_on_the_structures_mesh": -0.05, "parting_Al1–C6_Å": 2.29, "bonded": "Al to 4 Rh; C to 1 Rh (×4); O to 1 Rh (×2); C to 2 Rh"}, "top": {"eV_against_the_top_on_the_structures_mesh": 0.0, "parting_Al1–C6_Å": 2.78, "bonded": "Al to 4 Rh; C to 1 Rh (×4); O to 1 Rh (×2); C to 2 Rh"}, "after": {"eV_against_the_top_on_the_structures_mesh": -0.67, "parting_Al1–C6_Å": 3.4, "bonded": "Al to 4 Rh; C to 2 Rh (×2); H to 1 Rh; C to 1 Rh (×2); O to 1 Rh (×2)"}}, "at_the_top": {"bonds_to_the_slab_Å": {"Al1–Rh(s)": [2.45, 2.48, 2.58, 2.69], "C2–Rh(s)": [2.25], "C6–Rh(s)": [2.11], "C14–Rh(s)": [2.18], "O15–Rh(s)": [2.14], "C16–Rh(s)": [2.39, 2.45], "C18–Rh(s)": [2.21], "O23–Rh(s)": [2.17]}, "own_bonds_Å": {"Al1–C2": 2.15, "C10–C14": 1.51, "Al1–O15": 1.91, "C14–O15": 1.39, "C14–C16": 1.45, "C16–C18": 1.45, "C18–C19": 1.51, "Al1–O23": 1.89, "C18–O23": 1.39}, "bader_charge_e": 0.27, "bader_charges_e": {"Al1": 2.29, "C2": -0.52, "C6": -0.22, "C10": 0.03, "C14": 0.46, "O15": -1.19, "C16": -0.1, "C18": 0.45, "C19": 0.03, "O23": -1.2}, "work_function_eV": {"clean": 5.37, "with_it": 4.49}, "d_band_centre_of_the_bonded_atoms_when_clean_eV": -1.69, "largest_move_of_a_slab_atom_Å": 0.21, "wavenumbers_cm-1": "80i 68 96 107 129 141 159 166 177 181 213 225 229 237 251 257 278 311 323 355 379 428 435 462 470 534 564 572 626 643 662 694 799 816 847 942 989 990 1000 1053 1156 1173 1190 1212 1219 1332 1344 1347 1349 1373 1386 1404 1405 1405 1417 1420 2717 2809 2877 2895 2898 2946 2952 2984 2988 3024 3026 3062 3071", "structure_Å": "Al1 0.00 0.00 1.67; C2 -1.25 1.55 2.46; H3 -0.63 1.10 3.29; H4 -2.28 1.27 2.70; H5 -1.06 2.62 2.60; C6 2.05 1.81 2.17; H7 1.63 2.74 2.57; H8 3.16 1.88 2.19; H9 1.82 0.97 2.85; C10 -2.34 -3.31 2.94; H11 -2.32 -4.41 2.93; H12 -3.32 -2.97 2.56; H13 -2.24 -2.96 3.98; C14 -1.23 -2.73 2.10; O15 -1.29 -1.34 2.07; C16 0.08 -3.37 2.13; H17 0.10 -4.37 2.56; C18 1.33 -2.65 2.15; C19 2.48 -3.18 2.97; H20 2.52 -4.28 2.95; H21 2.37 -2.84 4.02; H22 3.44 -2.79 2.59; O23 1.34 -1.26 2.13; Rh(s) 1.53 -1.00 -0.02; Rh(s) 1.44 1.69 0.15; Rh(s) -1.42 -1.03 -0.04; Rh(s) -1.28 1.70 0.21; Rh(s) -1.31 -3.65 0.13; Rh(s) 1.42 -3.63 0.17"}}, "notes": ["Whatever has over nine atoms other than H is in a wider cell than the rest. Each energy is taken against its own cell's clean slab.", "In RPBE the reactant lies above the free molecule at this structure, so that method's rates here mean little.", "No barrier was sought between the gas and its adsorbed state."], "run_times": ["a search for a fragment's poses with the learned potential PET-MAD (148 atoms): 3,028 s on 16 vCPUs (Intel Xeon).", "a search for a step's saddles with the learned potential PET-MAD (148 atoms): 1,963 s on 16 vCPUs (AMD EPYC).", "rev-vdW-DF2 search for a saddle and its ends in our DFT code, with the learned potential PET-MAD choosing the steps (148 atoms): 3,334 s on 16 vCPUs (Intel Xeon).", "rev-vdW-DF2 relaxation of a slab in our DFT code (125 atoms): 209 s on 16 vCPUs (Intel Xeon).", "a run of our DFT code that needed more memory, 2 runs (125 to 148 atoms): 445 to 912 s each on 16 vCPUs (Intel Xeon).", "rev-vdW-DF2 single point on a slab in our DFT code, with a search for lower electronic states, 2 runs (125 to 148 atoms): 422 to 1,073 s each on 32 vCPUs (AMD EPYC, Intel Xeon).", "r²SCAN+rVV10 single point on a slab in our DFT code, with a search for lower electronic states, 2 runs (125 to 148 atoms): 561 to 1,001 s each on 16 vCPUs (Intel Xeon).", "optB88-vdW single point on a slab in our DFT code, with a search for lower electronic states, 2 runs (125 to 148 atoms): 151 to 444 s each on 16 vCPUs (AMD EPYC, Intel Xeon).", "RPBE single point on a slab in our DFT code, with a search for lower electronic states, 2 runs (125 to 148 atoms): 221 to 285 s each on 16 vCPUs (AMD EPYC, Intel Xeon).", "rev-vdW-DF2 single point on a slab in our DFT code, with a search for lower electronic states (125 atoms): 210 s on 16 vCPUs (Intel Xeon).", "searches for saddles and their ends with a learned potential, and not DFT (148 atoms): 33 s on one shared H100.", "rev-vdW-DF2 force constants of an adsorbate by finite differences in our DFT code, 4 runs (148 atoms): 1,636 to 2,915 s each on 16 vCPUs (AMD EPYC, Intel Xeon)."]}